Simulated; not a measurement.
{"formula": "CaLaAsSe", "space_group": "R3m", "property": "lattice thermal conductivity", "of": {"temperature_K": 300}, "method": {"name": "the phonons' Boltzmann equation with three-phonon, four-phonon and isotope scattering, and wave-like tunnelling between branches, on forces from r²SCAN+rVV10", "program": "The DFT code, phono3py 4.13 and FourPhonon 1.3, with our own scripts for the force constants", "known_error": "In our test of r²SCAN near 300 K on 44 crystals that are bonded in three dimensions, it lay typically 13% above single crystals' measured values and 50% above polycrystals', and one in ten was off by a factor of 2."}, "notes": ["The crystal is taken as perfectly ordered, and any mixing of its elements on one kind of site, as in a solid solution, would usually lower the conductivity, and greatly if their masses differ widely.", "The conductivity is a mean over directions, for the perfect lattice as it is at 0 K, whether or not that survives to this temperature.", "The force constants were fitted to the forces in 150 randomly displaced supercells, with Born charges found by perturbation theory with r²SCAN.", "The strongest bonds set the cubic forces' share, which says little of a loosely held atom.", "The carriers' medians are weighted by the heat that each mode carries, and that of the free path needn't be the product of the other two. These medians follow whichever modes still carry the heat, so more scattering can raise them.", "Branches are counted from the lowest at each wavevector.", "The phonons' mesh has 3,249 wavevectors, and a listed mode's share of the heat is that of all its equivalent wavevectors together. The modes nearest Γ also stand for the longer waves that the mesh misses, so their shares, and those of the lowest frequencies, depend on the mesh.", "Tunnelling between branches is in the conductivity, and is left out of the shares of the heat and of the medians.", "The grains' walls are taken to scatter every phonon. The values by axis within one grain include tunnelling.", "Wavevectors q are in the reciprocal axes of the conventional cell."], "caution": "The crystal's structure or ground state is in some doubt; see the notes after the results.", "structure": {"cell": {"a": 4.316, "c": 20.843}, "sites": [["Ca", "3a", 0, 0, 0], ["La", "3a", 0, 0, 0.4926], ["As", "3a", 0, 0, 0.7477], ["Se", "3a", 0, 0, 0.2493]], "relaxed_in": "r²SCAN+rVV10", "starting_structure": "a calculated one from the Alexandria database"}, "values": {"conductivity_W_per_m_K": 6.8, "conductivity_by_axis_W_per_m_K": {"a": 7.8, "b": 7.8, "c": 4.9}, "isotopically_pure_conductivity_W_per_m_K": 7.0, "conductivity_in_100_nm_grains_W_per_m_K": 4.6, "conductivity_by_axis_within_one_100_nm_grain_W_per_m_K": {"a": 5.4, "b": 5.4, "c": 3.0}, "frequency_below_which_heat_is_carried_in_100_nm_grains_cm-1": {"50%": 75, "90%": 145}, "percent_of_heat_by_the_lowest_three_branches_in_100_nm_grains": 79, "lattice_thermal_diffusivity_mm2_per_s": 4.8, "isochoric_heat_capacity_MJ_per_m3_K": 1.42, "heat_carriers": {"median_free_path_nm": 36, "median_speed_km_per_s": 1.9, "median_lifetime_ps": 18, "percent_of_heat_capacity_that_carries_half_the_heat": 4.2}, "frequency_below_which_heat_is_carried_cm-1": {"50%": 66, "90%": 122}, "percent_of_heat_by_frequency_cm-1": {"0 to 20": 5, "20 to 40": 17, "40 to 60": 21, "60 to 80": 24, "80 to 100": 17, "100 to 120": 6, "120 to 140": 3, "140 to 160": 3, "over 160": 4}, "percent_of_heat_by_branch": {"1": 36, "2": 24, "3": 26, "4": 3, "5": 3, "6": 1, "7 to 12": 8}, "modes_that_carry_the_most_heat": [{"branch": 1, "at": "q = (1/19, 1/19, 0)", "equivalent_wavevectors": 6, "frequency_cm-1": 20, "speed_km_per_s": 2.4, "lifetime_ps": 320, "percent_of_heat": 2.5}, {"branch": 1, "at": "q = (1/19, 1/19, 2/3)", "equivalent_wavevectors": 12, "frequency_cm-1": 32, "speed_km_per_s": 2.2, "lifetime_ps": 150, "percent_of_heat": 1.7}, {"branch": 1, "at": "q = (0, 1/19, 1/3)", "equivalent_wavevectors": 6, "frequency_cm-1": 17, "speed_km_per_s": 2.5, "lifetime_ps": 150, "percent_of_heat": 1.5}, {"branch": 1, "at": "q = (1/19, 0, 1/3)", "equivalent_wavevectors": 6, "frequency_cm-1": 18, "speed_km_per_s": 2.4, "lifetime_ps": 130, "percent_of_heat": 1.3}, {"branch": 3, "at": "q = (0, 0, 1/3)", "equivalent_wavevectors": 2, "frequency_cm-1": 23, "speed_km_per_s": 4.2, "lifetime_ps": 97, "percent_of_heat": 1.3}, {"branch": 3, "at": "q = (1/19, 0, 0)", "equivalent_wavevectors": 6, "frequency_cm-1": 22, "speed_km_per_s": 4.7, "lifetime_ps": 33, "percent_of_heat": 1.2}, {"branch": 2, "at": "q = (1/19, 0, 1/3)", "equivalent_wavevectors": 6, "frequency_cm-1": 18, "speed_km_per_s": 2.5, "lifetime_ps": 110, "percent_of_heat": 1.1}, {"branch": 1, "at": "q = (2/19, 1/19, 1/3)", "equivalent_wavevectors": 12, "frequency_cm-1": 32, "speed_km_per_s": 2.2, "lifetime_ps": 81, "percent_of_heat": 0.9}], "heat_capacity_weighted_anharmonic_linewidth_percent_of_frequency": 0.73, "cubic_forces_at_classical_thermal_displacements_percent_of_harmonic": 17, "four_phonon_percent_of_heat_carrying_phonons_scattering": 9, "tunnelling_percent_of_conductivity": 1}, "ground_state": {"method": "r²SCAN+rVV10", "program": "dft", "energy_above_hull_meV_per_atom": 67, "magnetic_order": "none"}, "notes_on_the_results": {"notes": ["The conductivity would be 12% higher without four-phonon scattering, and unchanged in the relaxation-time approximation.", "Our own correction for the longest sound waves, which phono3py's mesh samples poorly, gives 4% of the conductivity.", "By the fitted force constants, the lowest optical mode at Γ is 107 cm⁻¹, moving the atoms mostly perpendicular to c, with 47% of its kinetic energy on Se and 45% on La; and the lowest mode of the waves that double the cell, at q = (0, 0, 3/2), is 53 cm⁻¹, moving the atoms mostly perpendicular to c, with 68% of its kinetic energy on La and 22% on As. A mode can be low because its atoms are heavy, so these shares needn't show which atom is held most loosely.", "A separate calculation of its harmonic spectrum, by frozen waves, found no imaginary mode at its own wavevectors.", "The remaining notes are on the crystal's structure and ground state.", "At its size, the gap in r²SCAN+rVV10 is typically 20 to 40% too narrow, by our tests, and can be under half the real one."]}, "run_times": {"this_property": ["Drawing of randomly displaced supercells: 1 s on 4 vCPUs (AMD EPYC).", "r²SCAN+rVV10 single point, 80 runs: from 6 s (24 atoms, 12 k-points) to 18 s (24 atoms, 18 k-points) on 16 vCPUs, summing to 13 min.", "r²SCAN+rVV10 single point, 74 runs: from 8 s (16 atoms, 2×2×2 k-mesh) to 48 s (28 atoms, 8 k-points) on 4 vCPUs, summing to 30 min.", "r²SCAN DFPT permittivity and Born charges with their ground state (4 atoms, 196 k-points, further k-points of its own for the field's response): 36 s on 4 vCPUs (AMD EPYC).", "phono3py and FourPhonon, phonon Boltzmann transport with three-phonon scattering and randomly sampled four-phonon processes, after a fit of force constants to given forces (4 atoms, 3,249 three-phonon q-points): 2.0 min on 16 vCPUs (Intel Xeon).", "Together these used 5.9 vCPU-hours."]}}